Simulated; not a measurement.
{"formula": "HfS2", "space_group": "R-3m", "property": "point defect", "of": {"defect": "interstitial Hf"}, "method": {"name": "r²SCAN+rVV10 supercell at one k-point, searched from several starting structures in PBEsol, corrected for its size, and set against HSE06's band edges", "program": "VASP 6.6.1, with our DFT code for the band edges and the permittivity, and pydefect 0.10.1 for the correction", "known_error": "This sort of defect wasn't checked systematically, but donors' levels deeper than 0.1 eV were 0.4 eV from measured ones on average, and anion vacancies' 0.6 eV; formation energies were 0.5 eV off for Schottky and Frenkel pairs, nearly all in halides, and a like calculation of neutral oxygen vacancies was 0.8 eV off."}, "notes": ["Charges from +4 to +2 were calculated, in a supercell of 48 atoms whose images lie 9.6 Å apart. There, at one mean-value k-point, away from Γ, VASP relaxed eleven defect structures with PBEsol, and then, with r²SCAN+rVV10, the best at each charge that the defect held. A relaxation stops, often at its first step in the second functional, once it is predicted to gain under 4 meV more in the first or 8 meV in the second, and that gain is counted. One that runs out of steps may have up to 50 meV left. The size correction (after Kumagai and Oba) uses a static permittivity of 5 to 36 by axis.", "Where Hf has a partly filled d or f shell, its levels are less sure, since r²SCAN misplaces such a shell.", "Only its likeliest places were calculated, so a lower one may have been missed. Only the nearest neighbours are listed, so longer bonds may be left out.", "The remaining notes are on the crystal's structure and ground state.", "The gap in r²SCAN+rVV10 is typically 20 to 30% too narrow, by our tests."], "caution": "Some of these results are doubtful; see the notes after them.", "values": {"host_band_gap_eV": 1.82, "stable_charges": [4, 3], "further_charges_may_be_stable": true, "transition_levels": [{"charges": "+4/+3", "above_valence_band_eV": null, "below_conduction_band_eV": null}], "formation_energy_with_fermi_level_at_valence_band_top_eV": {"+4": -7.36, "+3": null}, "formation_energy_with_fermi_level_in_mid_gap_eV": -3.73, "growth_for_these_energies": {"favours_the_defect": "most", "chemical_potentials_from_elements_at_0_K_eV": {"Hf": -1.73}, "in_equilibrium_with": ["solid Hf₅S₈ (structure by analogy)"]}, "opposite_growth": {"chemical_potentials_from_elements_at_0_K_eV": {"Hf": -5.08}, "in_equilibrium_with": ["solid HfS₃ from the Materials Project"], "adds_to_formation_energy_eV": 3.35}}, "structure": {"cell": {"a": 3.632, "c": 35.655}, "sites": [["Hf", "6c", 0, 0, 0.0824], ["S", "6c", 0, 0, 0.2106], ["S", "6c", 0, 0, 0.3755]], "relaxed_in": "r²SCAN+rVV10", "starting_structure": "a calculated one from the Alexandria database"}, "ground_state": {"method": "r²SCAN+rVV10", "program": "our DFT code", "energy_above_hull_meV_per_atom": 0, "magnetic_order": "none"}, "notes_on_the_results": {"notes": ["Aligned by the mean electrostatic potential, HSE06's valence-band top lies 0.31 eV below r²SCAN+rVV10's, and its conduction-band bottom 0.19 eV above r²SCAN+rVV10's, whose gap is 1.32 eV with the supercell's settings. These values leave out spin–orbit coupling, which hardly changes the ground state's gap. Unless it is said below, a deep level stays put while those edges move, so its depth changes by that edge's shift.", "The level (+4/+3) isn't settled: at a charge of +3, no state was found that holds its electron, but with a calculated band mass of 0.56 free-electron masses that would be bound too tightly for a hydrogen-like model. It isn't known whether the defect can turn negative.", "At a charge of +4, it has 6 S at 2.53 Å.", "From its element at 0 K, whatever else that would form, it costs 1.73 eV less.", "These further numbers aren't settled. By r²SCAN+rVV10's own states, at +4, +3 and +2, (+3/+2) lies 0.29 eV inside the conduction band, and (+4/+3) lies 0.44 eV inside the conduction band. A carrier in a wide orbital is counted from its band edge there, and moves with it from r²SCAN to HSE06. The energy of so spread an electron depends on the cell. At its one k-point, the perfect crystal's lowest empty level lies 0.23 eV above the conduction-band bottom.", "Whether a charge more negative than +3 is stable isn't known, since that turns on an energy that this method can't give.", "These numbers aren't settled, and are only for information. With the Fermi level at the valence-band top, the formation energy came out at −5.80 eV or less at a charge of +3, −4.17 eV or less at +2, −2.44 eV or less at +1 and −0.64 eV or less at 0. A bound isn't a run's energy, but that of the next charge with a weakly bound carrier added."]}, "run_times": {"this_property": ["Our DFT code, r²SCAN single point, 2 runs (6 atoms): 6 s (100 k-points) and 9 s (338 k-points) on 4 vCPUs (AMD EPYC).", "Our DFT code, r²SCAN single point with band energies, 4 runs (6 atoms): from 6 s (100 k-points, bands at 39 k-points) to 9 s (100 k-points, bands at 61 k-points) on 4 vCPUs (AMD EPYC), summing to 29 s.", "Our DFT code, HSE06 single point with band energies, 2 runs (6 atoms, 128 k-points): 23 s (bands at 1 k-point) and 40 s (bands at 2 k-points) on 16 vCPUs (AMD EPYC).", "Our DFT code, r²SCAN DFPT Γ-point phonons, permittivity and Born charges with their ground state (6 atoms, 128 k-points, further k-points of its own for the field's response): 25 s on 16 vCPUs (AMD EPYC).", "pydefect, finite-size charge corrections, 14 runs: 2 to 3 s each on 4 vCPUs, summing to 37 s.", "Its runs, timed or not, include those on the perfect crystal, and any on an element, but not those behind its hull of competing phases."]}}